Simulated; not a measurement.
{"formula": "Ta3Rh", "space_group": "P4/mmm", "property": "orbital make-up of the electronic states", "method": {"name": "r²SCAN, with Löwdin's projections of the states", "program": "our DFT code", "known_error": "In our tests on 61 crystals, our DFT code and VASP agreed within 0.05 eV on a centre and 1 point on a share nine times in ten, but another choice of orbitals often changes a share by 10 to 60% of itself, and typically moves a centre by 0.1 eV, or by 0.3 for an early metal's d and 0.7 for a metal's p."}, "notes": ["Our DFT code projects the states on free atoms' orbitals, made orthogonal by Löwdin's method, and our own script averages over energy, so counts and shares are approximate.", "A shell's centre is the mean energy of the middle 80% of its filled states, over all its element's atoms, and its marks are the means around their 10% and 90% points. Its count includes its share of the bonds, so a formally empty shell has one too.", "Energies are from the Fermi level, and states are counted down to −12 eV, or −17 for Ta 5d. A shell may have gaps between its marks, so its centre is a mean and needn't be a level. Weight in a distant band can pull a mark far out, and the centre too.", "Densities of states are of both spins, and are converged to about 5%, except beside narrow peaks and in dips. Those at the Fermi level are averaged over about 0.1 eV, so beside a steep edge they take in its tail.", "The rest of the states lies in shells that aren't named, such as most elements' outer s, or in no orbital, as between the atoms. Most metals' empty p shells aren't projected on, so their neighbours' counts and shares take in part of that weight.", "These states are calculated without spin–orbit coupling, which would split Ta 5d."], "caution": "The crystal's structure or ground state is in some doubt; see the notes after the results.", "values": {"filled_shells": {"Ta 5d": {"electrons_per_atom": 4.0, "centre_eV": -2.52, "lower_mark_eV": -4.9, "upper_mark_eV": -0.7}, "Rh 4d": {"electrons_per_atom": 8.2, "centre_eV": -3.56, "lower_mark_eV": -5.1, "upper_mark_eV": -1.4}}, "states_at_the_fermi_level_per_eV_per_atom": 0.73, "mean_states_per_eV_per_atom_in_ranges_from_the_fermi_level": {"−1.5 to 0 eV": 0.83, "−0.3 to 0 eV": 0.61, "0 to 0.3 eV": 0.93, "0 to 1.5 eV": 0.91}, "shares_at_the_fermi_level_percent": {"Ta 5d": 63, "Rh 4d": 21, "the rest": 15}, "states_at_the_fermi_level_per_eV_per_atom_of_its_element": {"Ta 5d": 0.62, "Rh 4d": 0.63}}, "structure": {"cell": {"a": 3.245, "c": 6.416}, "sites": [["Ta", "1a", 0, 0, 0], ["Ta", "2h", 0.5, 0.5, 0.2545], ["Rh", "1b", 0, 0, 0.5]], "relaxed_in": "r²SCAN", "starting_structure": "a calculated one from the Alexandria database"}, "ground_state": {"method": "r²SCAN", "program": "our DFT code", "energy_above_hull_meV_per_atom": 75, "magnetic_order": "none"}, "notes_on_the_results": {"notes": ["Within 1.5 eV of the Fermi level the density of states, per eV and atom and averaged over about 0.1 eV, is highest (1.39) at −1.30 eV. It stays above half of that from −2.93 to −0.78 eV, which reaches beyond those 1.5 eV. Within 1.5 eV of the Fermi level it is lowest (0.46) at −0.40 eV.", "The remaining notes are on the crystal's structure and ground state.", "The crystal lies 75 meV per atom above another structure of this formula, one built by analogy with a form of Nb₃Rh, in space group Pm-3n."]}, "run_times": {"this_property": ["Our DFT code, r²SCAN single point with density of states (4 atoms, 726 k-points, 4,000-point k-mesh for the density of states): 30 s on 4 vCPUs (Intel Xeon)."]}}